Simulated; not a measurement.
{"formula": "ZrIr3Si2", "space_group": "C2/m", "property": "Mössbauer parameters", "of": {"nucleus": "193Ir"}, "method": {"name": "r²SCAN", "program": "dft", "known_error": "These runs use's own PAW data, which differ from the ground state's."}, "notes": ["Spin–orbit coupling is left out, which can move the gradients at and beside Ir. In our tests it moved some heavy elements' by next to nothing, and Bi's in Bi₂Se₃ by over half.", "Where the asymmetry is near 1, the signs and Vzz's axis say little."], "structure": {"cell": {"a": 15.7, "b": 3.883, "c": 9.596, "beta": 108.63}, "sites": [["Zr", "2a", 0, 0, 0], ["Zr", "4i", 0.1555, 0, 0.6853], ["Ir", "2d", 0, 0.5, 0.5], ["Ir", "4i", 0.0376, 0, 0.3217], ["Ir", "4i", 0.2208, 0, 0.3889], ["Ir", "4i", 0.3222, 0, 0.044], ["Ir", "4i", 0.3811, 0, 0.8059], ["Si", "4i", 0.1973, 0, 0.1295], ["Si", "4i", 0.3634, 0, 0.5514], ["Si", "4i", 0.4592, 0, 0.2209]], "relaxed_in": "r²SCAN", "starting_structure": "a calculated one from the Alexandria database"}, "values": {"sites": {"Ir1": {"isomer_shift_mm_per_s": -0.15, "quadrupole_splitting_mm_per_s": -1.91, "Vzz_1e21_V_per_m2": -11.6, "asymmetry": 0.66, "Vzz_axis": "towards a neighbouring Si"}, "Ir2": {"isomer_shift_mm_per_s": 0.06, "quadrupole_splitting_mm_per_s": 1.06, "Vzz_1e21_V_per_m2": 6.89, "asymmetry": 0.11, "Vzz_axis": "at 60° to its shortest bond (to Si)"}, "Ir3": {"isomer_shift_mm_per_s": -0.01, "quadrupole_splitting_mm_per_s": -1.14, "Vzz_1e21_V_per_m2": -7.32, "asymmetry": 0.2, "Vzz_axis": "towards a neighbouring Si"}, "Ir4": {"isomer_shift_mm_per_s": 0.03, "quadrupole_splitting_mm_per_s": -3.68, "Vzz_1e21_V_per_m2": -23.4, "asymmetry": 0.36, "Vzz_axis": "at 85° to its shortest bond (to Si)"}, "Ir5": {"isomer_shift_mm_per_s": -0.04, "quadrupole_splitting_mm_per_s": 2.87, "Vzz_1e21_V_per_m2": 16.2, "asymmetry": 0.99}}, "mean_isomer_shift_mm_per_s": -0.01}, "ground_state": {"method": "r²SCAN", "program": "dft", "energy_above_hull_meV_per_atom": 70, "magnetic_order": "none"}, "notes_on_the_results": {"notes": ["The parameters are for atoms at rest. Velocities are for the γ ray of 73 keV. The splitting has the sign of eQVzz, for the ground level's tabulated quadrupole moment Q of +751 mb (Stone, IAEA, INDC(NDS)-0833, 2021). A site's number counts its element's sites in the structure's order.", "At Ir5 the asymmetry is so near 1 that the quadrupole splitting and Vzz have no sign.", "By Löwdin's projections in the DFT code, Ir1's d orbitals hold 8.06 electrons, and dxy + dx²−y² − (dxz + dyz)/2 − dz² is +0.08, with z along the axis of Vzz; Ir4's d orbitals hold 8.13 electrons, and dxy + dx²−y² − (dxz + dyz)/2 − dz² is +0.06, with z along the axis of Vzz; Ir5's d orbitals hold 8.04 electrons, and dxy + dx²−y² − (dxz + dyz)/2 − dz² is +0.01, with z along the axis of Vzz. These counts move charge from anions to cations, so they compare only between sites with like neighbours, and to about 0.03 electron. A positive imbalance makes Vzz more positive, but uneven p orbitals, which aren't counted, often outweigh it.", "The isomer shift is against Ir metal, from the density at the nucleus by a straight line that is fitted to the measured shifts of 7 sites. So few sites make the known error itself unsure, and five of them are complex ions, which we calculated in salts of our own choice."]}, "run_times": {"this_property": ["r²SCAN single point with electric field gradients (18 atoms, 768 k-points): 2.0 min on 16 vCPUs (Intel Xeon).", "r²SCAN single point with electric field gradients on a coarser k-mesh as a check (18 atoms, 400 k-points): 2.0 min on 4 vCPUs (Intel Xeon).", "r²SCAN single point (18 atoms, 400 k-points): 32 s on 16 vCPUs (AMD EPYC).", "Together these used 49 vCPU-minutes."]}}